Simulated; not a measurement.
{"formula": "Ag4ZrSe4", "space_group": "I-42m", "property": "Raman spectrum", "method": {"name": "harmonic modes at Γ, from force constants by displacements in r²SCAN+rVV10, and Born charges and Raman tensors by perturbation theory in r²SCAN, with Placzek's formula for a powder's areas at 532 nm and 300 K, off resonance", "program": "The DFT code, with our own scripts for the modes, their symmetries and their areas", "known_error": "In our tests on 40 insulators, half of 110 measured Raman lines were met within 1.4%, and nine in ten within 7%; the line of largest area was the one that is measured strongest in 8 of 10 crystals (whose spectra we took from memory), and no efficiency was set against a measured one."}, "notes": ["Strongest means of largest area. Widths aren't calculated, and a narrow line may stand taller.", "Only a few kinds of bond are examined in naming a mode's motion, so it may also stretch others.", "Wavevectors q are in the reciprocal axes of the conventional cell.", "The remaining notes are on the crystal's structure and ground state.", "r²SCAN+rVV10 puts Cu's and Ag's filled d levels too high, so such a compound's gap is typically 0.6 to 1.1 eV too narrow, and can close."], "caution": "Some of these results are doubtful; see the notes after them.", "structure": {"cell": {"a": 6.235, "c": 11.824}, "sites": [["Ag", "4c", 0, 0.5, 0], ["Ag", "4e", 0, 0, 0.2642], ["Zr", "2a", 0, 0, 0], ["Se", "8i", 0.2375, 0.2375, 0.1251]], "relaxed_in": "r²SCAN+rVV10", "starting_structure": "a calculated one from the Alexandria database"}, "values": {"lines_allowed_by_symmetry": 15, "strongest_line_cm-1": 233, "strongest_line_percent_of_area": 42, "strongest_line_efficiency_1e-9_per_cm_per_sr": 3200, "total_efficiency_1e-9_per_cm_per_sr": 7600, "lines": [{"frequency_cm-1": 19, "symmetry": "E", "area_percent_of_strongest": null, "kinetic_energy_and_motion": "Ag 73%, Se 27%"}, {"frequency_cm-1": 67, "symmetry": "A1", "area_percent_of_strongest": 3, "kinetic_energy_and_motion": "Ag 85%"}, {"frequency_cm-1": 72, "symmetry": "E", "area_percent_of_strongest": 23, "kinetic_energy_and_motion": "Ag 86%"}, {"frequency_cm-1": 85, "symmetry": "B2", "area_percent_of_strongest": "<1", "kinetic_energy_and_motion": "Ag 91%"}, {"frequency_cm-1": 91, "symmetry": "E", "area_percent_of_strongest": 7, "kinetic_energy_and_motion": "Ag 88%"}, {"frequency_cm-1": 117, "symmetry": "B2", "area_percent_of_strongest": 29, "kinetic_energy_and_motion": "Ag 47%, Se 31%, Zr 22%; stretches Ag–Se"}, {"frequency_cm-1": 128, "symmetry": "E", "area_percent_of_strongest": 41, "kinetic_energy_and_motion": "Ag 46%, Se 30%, Zr 24%"}, {"frequency_cm-1": 145, "symmetry": "E", "area_percent_of_strongest": "<1", "kinetic_energy_and_motion": "Se 72%, Ag 28%; stretches Ag–Se"}, {"frequency_cm-1": 146, "symmetry": "B1", "area_percent_of_strongest": 17, "kinetic_energy_and_motion": "Se 100%"}, {"frequency_cm-1": 149, "symmetry": "B2", "area_percent_of_strongest": "<1", "kinetic_energy_and_motion": "Se 82%; stretches Ag–Se"}, {"frequency_cm-1": 153, "symmetry": "A1", "area_percent_of_strongest": 12, "kinetic_energy_and_motion": "Se 87%; stretches Ag–Se"}, {"frequency_cm-1": 156, "symmetry": "E", "area_percent_of_strongest": "<1", "kinetic_energy_and_motion": "Se 68%, Ag 25%; stretches Ag–Se"}, {"frequency_cm-1": 233, "symmetry": "A1", "area_percent_of_strongest": 100, "kinetic_energy_and_motion": "Se 98%; stretches Ag–Se and Zr–Se"}, {"frequency_cm-1": 267, "symmetry": "B2", "area_percent_of_strongest": 3, "kinetic_energy_and_motion": "Zr 51%, Se 48%; stretches Zr–Se"}, {"frequency_cm-1": 269, "symmetry": "E", "area_percent_of_strongest": 5, "kinetic_energy_and_motion": "Zr 50%, Se 47%; stretches Zr–Se"}], "optical_modes_by_where_symmetry_allows_them": {"Raman": "3A1 + B1", "Raman and infrared": "4B2 + 7E", "neither Raman nor infrared": "2A2"}, "mean_electronic_permittivity": 6.95}, "ground_state": {"method": "r²SCAN+rVV10", "program": "dft", "energy_above_hull_meV_per_atom": 80, "magnetic_order": "none"}, "notes_on_the_results": {"notes": ["Its lines under 50 cm⁻¹ aren't counted among the strongest, in the shares or in the efficiencies. They lie close to the laser's own line, and their areas go nearly as the inverse square of an unsure frequency. As calculated, and in percent of the strongest line above 50 cm⁻¹, the area is 7 at 19 cm⁻¹.", "In the vibration at 233 cm⁻¹, with the largest move of an atom taken as 0.1 Å, the first-order changes of length include +0.10 Å for Zr–Se (2.56 Å long) and −0.11 to +0.04 Å for Ag–Se (2.66 Å long).", "For the three strongest lines above 50 cm⁻¹, the sites with at least 15% of the kinetic energy are: Se (98%) in the A1 line at 233 cm⁻¹; Se (30%), Ag1 (26%), Zr (24%) and Ag2 (19%) in the E line at 128 cm⁻¹; Ag2 (41%), Se (31%) and Zr (22%) in the B2 line at 117 cm⁻¹. An element's sites are numbered in the structure's order.", "With a least direct gap of only 1.71 eV in r²SCAN+rVV10, the Raman strengths are rough, and in our test a gap of 1.2 eV gave ZnO the wrong strongest line. They grow fast as a gap narrows, so any error in the gap shows in them, and a laser of 2.33 eV that is near the real gap, or above it, gives other strengths, by resonance.", "The lowest frequency is too near zero to tell whether the crystal would distort, since for such a vibration a real one under 20 cm⁻¹ can't be told from an imaginary one.", "Polar modes are given at their transverse frequencies, with only the Raman area that is scattered within about 15 cm⁻¹ of those. Their longitudinal and oblique waves scatter at other frequencies, up to 279 cm⁻¹, and are left out of the lines, the total and the shares.", "Its harmonic spectrum, by frozen waves, has a mode of 11i cm⁻¹ at q = (1/2, 1/2, 0), so the crystal may distort at 0 K, and all of this is for the undistorted structure."]}, "run_times": {"this_property": ["r²SCAN+rVV10 finite-difference Γ-point phonons with their ground state (9 atoms, 75 k-points): 1.8 min on 4 vCPUs (AMD EPYC 9R45).", "r²SCAN DFPT permittivity and Born charges with their ground state (9 atoms, 75 k-points, further k-points of its own for the field's response): 68 s on 4 vCPUs (Intel Xeon Platinum 8488C).", "r²SCAN DFPT Raman tensors and χ⁽²⁾ with their ground state (9 atoms, 4×4×4 k-mesh, 6×6×6 k-mesh for the density and further k-points of its own for the field's response): 3.3 min on 16 vCPUs (Intel Xeon).", "Together these used 65 vCPU-minutes."]}}